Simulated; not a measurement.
{"formula": "Y4CS2", "space_group": "Cmmm", "property": "surface energy and work function", "of": {"face": "(0 1 0)", "terminations": ["Y2C, with Y at 2.48 Å beneath it as cut", "Y, with 2 S at 0.23 Å beneath it as cut"]}, "method": {"name": "r²SCAN on a slab", "program": "dft", "known_error": "In our r²SCAN tests, work functions were 0.2 eV too low on average and up to 0.7 (37 faces of 16 crystals), and five elements' mean surface energies within 21% of measurement; compounds' are untested."}, "notes": ["The surface stress is rough: in our test on one face of a metal, it went from 0.8 to 1.9 N/m with the mesh and the thickness.", "The cut breaks 13.7 Y–Y (3.56 Å), 6.8 Y–S (2.72 Å) and 3.4 Y–C (2.48 Å) bonds per nm², for the two new faces together.", "The slab's two sides differ, so its energy and stress are their means, and any pair of numbers is in the order of the terminations.", "The slab is bare and stoichiometric. A learned potential (PET-OMat) chose its cut and starting positions, from which r²SCAN relaxed it, with its middle held. A reconstruction may have been missed, and no other thickness was tried."], "values": {"mean_surface_energy_J_per_m2": 0.87, "work_function_eV": [2.62, 2.72], "mean_tensile_surface_stress_averaged_over_directions_N_per_m": 1.2, "outer_atoms_move_out_from_slab_middle_A": [{"Y": -0.04, "C": -0.19}, {"Y": -0.57}]}, "structure": {"cell": {"a": 7.733, "b": 10.85, "c": 3.787}, "sites": [["Y", "4g", 0.2792, 0, 0], ["Y", "4j", 0, 0.271, 0.5], ["C", "2c", 0.5, 0, 0.5], ["S", "4e", 0.25, 0.25, 0]], "relaxed_in": "r²SCAN", "starting_structure": "a calculated one from the Alexandria database", "slab": {"atoms": 21, "thickness_A": 16.3, "surface_cell": {"a": 3.79, "b": 7.73, "gamma": 90.0}}}, "ground_state": {"method": "r²SCAN", "program": "dft", "energy_above_hull_meV_per_atom": 46, "magnetic_order": "none"}, "notes_on_the_results": {"notes": ["Another cut of this face gives 1.15 J/m²."]}, "run_times": {"this_property": ["The learned potential PET-OMat, first guess at the structure, which DFT may not use (7 atoms): 12 s on 4 vCPUs (AMD EPYC).", "The learned potential PET-OMat, screening and relaxations of candidate slabs, 3 runs (at most 112 atoms): from 36 s (1 face) to 2.7 min (13 faces) on 16 vCPUs, summing to 4.2 min.", "r²SCAN relaxation in a fixed cell, 5 runs (cell with vacuum, 5 steps): from 28 s (28 atoms, 25 k-points) to 75 s (42 atoms, 30 k-points) on 16 vCPUs (Intel Xeon), summing to 3.6 min.", "r²SCAN single point, 10 runs: from 7 s (7 atoms, 1,260 k-points) to 1.9 min (42 atoms, 60 k-points, cell with vacuum) on 16 vCPUs, summing to 6.1 min.", "Together these used 3.7 vCPU-hours.", "These runs were for 5 cuts of its faces together."]}}